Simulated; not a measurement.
{"formula": "BaLaAuTe2Se", "space_group": "Cmcm", "property": "Seebeck coefficient against doping and temperature", "of": {"carriers": "holes"}, "method": {"name": "Boltzmann equation at a constant relaxation time, on r²SCAN's bands with spin–orbit coupling and without rVV10", "program": "The DFT code and BoltzTraP2 26.3.1", "known_error": "In our only tests with gaps over 1 eV in r²SCAN, on three oxides and TiCoSb, whose gaps reach 2.2 eV, it fell short of all 14 measured coefficients, typically by a third. Our checks add no k-points between the lines that a note describes, so a value can occasionally be off by several times what they show, above all where many bands cross near an edge, as in a supercell."}, "notes": ["Each mass is that of one parabolic band with as many holes and the same conductivity or Seebeck coefficient.", "The values without an axis are for grains of all orientations side by side.", "While one sign of carrier conducts, the coefficient depends on how the relaxation time changes with energy, and not on its length. The second set of values has scattering in proportion to the density of states, which in doped crystals missed measurements by more, nearly always falling short, and sometimes had the wrong sign.", "Doping only moves the Fermi level in the static crystal's bands, which is crude at 10²¹ per cm³. Phonon drag and polarons are left out, and whether the crystal can be so doped or so heated isn't calculated.", "The remaining notes are on the crystal's structure and ground state.", "Without spin–orbit coupling, a narrow gap in r²SCAN+rVV10 of a compound of Sb, Te, Hg or Tl can be too wide as well as too narrow.", "With spin–orbit coupling a gap in r²SCAN+rVV10 is usually too narrow, so it needn't be nearer the real one than the gap without."], "caution": "Some of these results are doubtful; see the notes after them.", "values": {"net_doping_per_cm3": [1e+18, 1e+19, 1e+20, 1e+21], "seebeck_coefficient_microvolt_per_K": {"300 K": [400, 214, 92, 33], "600 K": [528, 334, 170, 69], "900 K": [595, 413, 232, 101]}, "seebeck_coefficient_with_scattering_by_density_of_states_microvolt_per_K": {"300 K": [328, 143, 26, -2], "600 K": [433, 240, 80, 2], "900 K": [497, 309, 130, 14]}, "seebeck_coefficient_by_axis_microvolt_per_K": {"a": {"300 K": [391, 204, 78, 33], "600 K": [512, 319, 158, 65], "900 K": [580, 399, 221, 94]}, "b": {"300 K": [414, 230, 106, 36], "600 K": [549, 355, 186, 72], "900 K": [617, 430, 245, 101]}, "c": {"300 K": [408, 224, 103, 21], "600 K": [536, 342, 172, 71], "900 K": [595, 417, 234, 120]}}, "conductivity_over_relaxation_time_1e18_per_ohm_m_s": {"300 K": [0.059, 0.55, 4.1, 25], "600 K": [0.044, 0.43, 3.7, 24], "900 K": [0.036, 0.35, 3.2, 22]}, "conductivity_over_relaxation_time_by_axis_1e18_per_ohm_m_s": {"a": {"300 K": [0.1, 0.96, 6.2, 35], "600 K": [0.07, 0.67, 5.4, 33], "900 K": [0.053, 0.51, 4.5, 29]}, "b": {"300 K": [0.049, 0.47, 4.2, 31], "600 K": [0.042, 0.42, 4.0, 30], "900 K": [0.038, 0.37, 3.5, 27]}, "c": {"300 K": [0.024, 0.23, 1.9, 9.7], "600 K": [0.019, 0.19, 1.7, 9.9], "900 K": [0.016, 0.16, 1.5, 9.9]}}, "undoped_seebeck_coefficient_microvolt_per_K": {"600 K": -18, "900 K": -59}, "undoped_seebeck_coefficient_with_scattering_by_density_of_states_microvolt_per_K": {"600 K": 281, "900 K": 102}, "undoped_seebeck_coefficient_by_axis_microvolt_per_K": {"a": {"600 K": -20, "900 K": -113}, "b": {"600 K": 134, "900 K": 126}, "c": {"600 K": -247, "900 K": -197}}, "undoped_conductivity_over_relaxation_time_1e18_per_ohm_m_s": {"600 K": 9.8e-05, "900 K": 0.0064}, "undoped_conductivity_over_relaxation_time_by_axis_1e18_per_ohm_m_s": {"a": {"600 K": 0.00015, "900 K": 0.01}, "b": {"600 K": 8.4e-05, "900 K": 0.0056}, "c": {"600 K": 5.4e-05, "900 K": 0.0035}}, "undoped_carriers_of_each_sign_per_cm3": {"600 K": 1100000000000000.0, "900 K": 8.6e+16}, "fermi_level_below_the_valence_band_top_eV": {"300 K": [-0.05, 0.01, 0.12, 0.36], "600 K": [-0.18, -0.06, 0.09, 0.34], "900 K": [-0.34, -0.16, 0.04, 0.31]}, "conductivity_mass_in_electron_masses": {"300 K": [0.48, 0.51, 0.69, 1.1], "600 K": [0.64, 0.66, 0.76, 1.2], "900 K": [0.81, 0.81, 0.89, 1.3]}, "seebeck_mass_in_electron_masses": {"300 K": [0.48, 0.5, 0.7, 1.1], "600 K": [0.65, 0.67, 0.79, 1.2], "900 K": [0.82, 0.83, 0.9, 1.2]}, "highest_power_factor_over_relaxation_time_1e10_W_per_m_K2_s": {"300 K": 3.9, "600 K": 12, "900 K": 23}, "doping_at_that_power_factor_per_cm3": {"300 K": 2e+20, "600 K": 3e+20, "900 K": 6e+20}, "seebeck_coefficient_at_that_power_factor_microvolt_per_K": {"300 K": 67, "600 K": 108, "900 K": 126}, "with_a_coefficient_of_at_least_100_microvolt_per_K": {"highest_power_factor_over_relaxation_time_1e10_W_per_m_K2_s": {"300 K": 3.3}, "doping_at_that_power_factor_per_cm3": {"300 K": 8e+19}, "seebeck_coefficient_at_that_power_factor_microvolt_per_K": {"300 K": 100}}, "gap_of_these_bands_eV": 1.1}, "structure": {"cell": {"a": 4.509, "b": 14.891, "c": 11.219}, "sites": [["Ba", "4c", 0, 0.2661, 0.25], ["La", "4a", 0, 0, 0], ["Au", "4c", 0, 0.5305, 0.25], ["Te", "8f", 0, 0.3518, 0.5605], ["Se", "4c", 0, 0.9263, 0.25]], "relaxed_in": "r²SCAN+rVV10", "starting_structure": "a calculated one from the Open Quantum Materials Database"}, "ground_state": {"method": "r²SCAN+rVV10", "program": "dft", "energy_above_hull_meV_per_atom": 19, "magnetic_order": "none"}, "notes_on_the_results": {"notes": ["The undoped crystal's own electrons and holes change the coefficient by 10 μV/K or more up to 10¹⁸ per cm³ at 900 K, and the second set's often at heavier doping and lower temperature too. Those values hang on the gap, and on giving electrons and holes the same relaxation time. r²SCAN usually makes a gap too narrow. HSE06 gives these bands a gap of 1.31 eV.", "The bands have a gap of 1.10 eV, against a gap of 1.21 eV without spin–orbit coupling. r²SCAN puts empty f bands too low and filled ones too high, so these results would be unreliable if the narrow f bands of La lay near a band edge, which this calculation doesn't tell.", "Within 0.3 eV of their top, the valence bands have maxima at Γ (one valley) and at Γ (one valley, 0.14 eV lower).", "The sums count the calculated bands' states within 1.2 eV of the band edges, with BoltzTraP2's limit on the Fermi function's argument (fd._FD_XMAX) set to 60. For the second set, our script finds the mean squared velocity at each energy in bins of 0.005 meV, on up to eight randomly shifted k-meshes.", "BoltzTraP2 interpolated the bands from 320 k-points that symmetry leaves distinct, and misses further points near the edges by about 1 meV. The crystal's lattice planes lie up to 11.2 Å apart, so each k-point near a band edge was put on a line of 12 across the zone, at right angles to those planes. As a check, the sums were repeated with lines of half as many, and with a Fourier series that is smoother from one line to the next, each time with other random shifts. That changes the given tables of Seebeck coefficients and conductivities by 2% or less, with a coefficient's size taken as at least 86 μV/K and at most 500.", "The undoped values hang on the gap, and the coefficient above all on the assumption that electrons and holes have the same relaxation time. At 600 and 900 K the two sets disagree even in its sign, so the bands alone don't settle it. At 600 and 900 K they hold only for a perfect crystal, since a real one's defects can outnumber so few carriers. At 300 K so few carriers cross the gap that they aren't given.", "The highest power factor is sought among the dopings of 10¹⁷ to 10²¹ per cm³ that give the coefficient the carriers' own sign, and leave the Fermi level within 0.5 eV of the gap. At 300 K its coefficient is under 100 μV/K in size, so the carriers' own conduction of heat would leave a poor thermoelectric."]}, "run_times": {"this_property": ["r²SCAN single point, 2 runs (12 atoms): 14 s (24 k-points) and 26 s (120 k-points) on 4 vCPUs (AMD EPYC).", "r²SCAN single point with band energies (12 atoms, 24 k-points, bands at 49 k-points): 9 s on 16 vCPUs (AMD EPYC).", "r²SCAN single point with band energies, 2 runs (12 atoms, 24 k-points): 16 s (bands at 7 k-points) and 19 s (bands at 8 k-points) on 4 vCPUs (AMD EPYC).", "r²SCAN+SOC single point with band energies, 3 runs (12 atoms, 24 k-points): from 38 s (bands at 28 k-points) to 1.7 min (bands at 79 k-points) on 16 vCPUs, summing to 3.0 min.", "r²SCAN+SOC single point with band energies (12 atoms, 24 k-points, bands at 191 k-points): 91 s on 16 vCPUs (Intel Xeon).", "BoltzTraP2, band interpolation and Boltzmann transport, 3 runs (12 atoms, 12 bands): from 13 s to 15 s (both of those: 320 irreducible k-points) on 4 vCPUs (AMD EPYC), summing to 42 s.", "BoltzTraP2, band interpolation and search for valleys (12 atoms, 12 bands, 135 irreducible k-points): 2 s on 4 vCPUs (AMD EPYC).", "Together these used 83 vCPU-minutes."]}}